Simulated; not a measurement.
{"series": "Films of Al2CuMg (space group Cmcm) with diffuse faces", "what_changes": "the face and the current's direction", "about": "These values are gathered from the members' own records, and the series may have further members that aren't given here. A pair of members is compared in the methods that have both. The methods disagree on it if two put it in opposite orders, each by more than any stated margin, and it's otherwise too close to tell if one is within that margin. Signs are counted likewise. A percentage is null where the mean size is within the margin. Agreement between methods doesn't show that they're right.", "quantities": [{"quantity": "the resistivity at 10 nm and 295 K, in µΩ cm", "methods_and_checks": ["Plane-wave PAW DFT, on perfect crystals, each at its functional's own 0 K lattice. Each film or square line is a flawless single crystal at 295 K, with the bulk's bands, and with walls that are assumed to scatter every electron diffusely. Grain boundaries, liners, surface states and confinement are left out, so the narrowest widths only show that model's limit. It's solved in the relaxation-time approximation, in which each state takes the transport time of the nearest patch of the Fermi surface in the bulk's full Boltzmann solution for scattering by phonons. A mean is over 192 evenly spread orientations, as for long grains in series. This model passed its lab check on elemental metals' films. With diffuse faces the main method differed from 16 measured rises in resistivity of thin single-crystal films, of 6 elemental metals and nearly all from one laboratory, by 39% on average (12 too low), where our limit for passing is 50%, and gave about half of the one magnet's. It differed from 12 less certain values by a factor of 1.5 on average. An earlier study of this model missed a stricter limit on more films. Lines are unchecked. No compound has a firm check. The indices count a conventional cell whose a, b and c are 3.98, 9.23 and 7.07 Å."], "members": [{"member": "(001), with the current along [100]", "r²SCAN": 12.2, "PBEsol": 11.6, "RPBE": 12.5}, {"member": "(001), with the current at right angles to [100]", "r²SCAN": 15.4, "PBEsol": 14.5, "RPBE": 15.8}, {"member": "(100), with the current along [001]", "r²SCAN": 8.49, "PBEsol": 7.88, "RPBE": 8.97}, {"member": "(100), with the current at right angles to [001]", "r²SCAN": 15.1, "PBEsol": 14.2, "RPBE": 15.5}, {"member": "(010), with the current along [100]", "r²SCAN": 8.32, "PBEsol": 7.89, "RPBE": 8.88}, {"member": "(010), with the current at right angles to [100]", "r²SCAN": 8.53, "PBEsol": 8.14, "RPBE": 9.24}, {"member": "(110), with the current along [1-10]", "r²SCAN": 16.7, "PBEsol": 15.9, "RPBE": 17.1}, {"member": "(110), with the current at right angles to [1-10]", "r²SCAN": 8.98, "PBEsol": 8.43, "RPBE": 9.52}, {"member": "(101), with the current along [10-1]", "r²SCAN": 12.4, "PBEsol": 11.9, "RPBE": 13.0}, {"member": "(101), with the current at right angles to [10-1]", "r²SCAN": 16.5, "PBEsol": 15.8, "RPBE": 17.1}, {"member": "(011), with the current along [100]", "r²SCAN": 12.1, "PBEsol": 11.6, "RPBE": 12.5}, {"member": "(011), with the current at right angles to [100]", "r²SCAN": 16.0, "PBEsol": 15.5, "RPBE": 16.6}, {"member": "(111), with the current along [1-10]", "r²SCAN": 16.6, "PBEsol": 16.0, "RPBE": 17.1}, {"member": "(111), with the current at right angles to [1-10]", "r²SCAN": 11.9, "PBEsol": 11.4, "RPBE": 12.5}], "agreement": {"margin": 0.1, "all methods": {"on_each_member's_sign": {"agree": 14, "disagree": 0}, "on_each_pair's_order": {"agree": 83, "disagree": 0, "too_close_to_tell": 8}}, "PBEsol against r²SCAN": {"on_each_member's_sign": {"agree": 14, "disagree": 0}, "on_each_pair's_order": {"agree": 85, "disagree": 0, "too_close_to_tell": 6}, "mean_difference": -0.606, "mean_absolute_difference_as_percent_of_the_mean_size": 4.7, "mean_absolute_difference_in_changes_between_members_as_percent_of_their_mean_size": 4.9}, "RPBE against r²SCAN": {"on_each_member's_sign": {"agree": 14, "disagree": 0}, "on_each_pair's_order": {"agree": 83, "disagree": 0, "too_close_to_tell": 8}, "mean_difference": 0.506, "mean_absolute_difference_as_percent_of_the_mean_size": 4.0, "mean_absolute_difference_in_changes_between_members_as_percent_of_their_mean_size": 3.5}}}]}